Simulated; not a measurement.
{"material": "P-6m2 NbN(10-11) on P6₃/mmc NiSb(10-10)", "family": "joints between two conductors", "design": {"substrate": "NiSb", "film": "NbN P-6m2", "fit": 1}, "method": "One abrupt interface between two stoichiometric slabs in vacuum, at 0 K, with the film strained to the substrate. Indices are on the axes of each space group's standard setting. Each crystal was relaxed beforehand in r²SCAN+rVV10 in VASP. The learned potential PET-MAD ranked its faces and endings, and with D3 chose the arrangement, and but for magnetic metals and some other magnets set the film's thinning and inner displacements and each slab's far face, which DFT holds as they are. r²SCAN+rVV10 in our DFT code (PAW, 480 eV, dipole correction) relaxed up to 6 Å on each side of the interface, and the same atoms of each slab alone, for up to three pairs of endings. The values are those of the pair with the highest work of separation less the cost of its two cuts, which is the potential's less what the bare slabs gain in DFT.", "check_against_measurements": {"summary": "The works were compared with published values for 30 pairs. The 6 pairs of solid elements, whose values rest on estimated surface energies, were 0.27 J/m² off (root mean square), but the 24 of a metal on a carbide, nitride or boride, mostly measured as liquid drops and then raised by 28% (the median by which the solid metals' calculated surface energies exceed their liquids' measured surface tensions), were 1.3 J/m² too high on average, and their differences hardly beat predicting none (1.15 against 1.26 J/m²). The work functions of 41 faces, nearly all of elements, were 0.31 eV off, and 0.11 eV too low on average. Works between other compounds, and the distance, are unchecked. About a fifth of the library was added after this comparison: most of its magnets, ordered alloys and semimetals, every crystal of over 24 atoms, and those with Pr, Nd or a noble gas.", "properties": {"work of separation": {"bar": "missed, with an error in a change of 1.18 J/m², against a bar of 0.45 and 1.44 for predicting no change", "least_change_taken_as_resolved": "1.45 J/m²"}, "contact potential": {"bar": "missed, with an error in a change of 0.41 eV, against a bar of 0.30 and 0.82 for predicting no change", "least_change_taken_as_resolved": "0.45 eV"}}}, "warnings": ["Nothing tests how far the two crystals would react in time, or whether this interface could be grown. Other faces, endings or oxygen contents can give very different values."], "substrate": {"formula": "NiSb", "space_group": "P6_3/mmc", "lattice_lengths_A": [3.915, 3.915, 5.102], "face": "(10-10)", "cells_in_the_ending": 1, "outer_planes_before_relaxing": "Sb, Ni₂ at 1.1 Å, Sb at 2.3 Å", "on_the_relaxed_bare_face": "each element's outermost atom lies at a depth of 0.0 Å for Sb and 1.2 Å for Ni", "bare_work_function_eV": 4.76}, "film": {"formula": "NbN", "space_group": "P-6m2", "lattice_lengths_A": [2.948, 2.948, 2.873], "face": "(10-11)", "cells_in_the_ending": 1, "outer_planes_before_relaxing": "Nb, N at 0.3 Å, Nb at 1.9 Å, N at 2.2 Å", "on_the_relaxed_bare_face": "each element's outermost atom lies at a depth of 0.0 Å for Nb and 0.3 Å for N", "note": "The lattice lengths are the unstrained crystal's, and the bare levels the strained film's.", "bare_work_function_eV": 3.69}, "fit": "7 cells of NbN(10-11) on 4 of NiSb(10-10), with [10-1-2] along [1-210], in 79.9 Å² and 162 atoms; the film is strained by +1.9% and −1.1% in the plane and −0.1% along its normal", "values": {"work_of_separation_J_per_m2": 2.45, "shortest_distance_across_A": 2.4, "contact_potential_eV": -1.07}, "standard_errors": {}, "definitions": {"work_of_separation_J_per_m2": "The energy to part the interface into two relaxed slabs, with the film still strained.", "shortest_distance_across_A": "The shortest distance between an atom of the substrate and one of the film.", "contact_potential_eV": "The film's work function less the substrate's, on the bare faces that join."}, "search": ["the learned potential PET-MAD, with D3's dispersion, relaxed 32 placings, and has a work of separation of 2.61 J/m² for this one", "NiSb ends, before relaxing and in one cell of its face, in Sb, Ni₂ at 1.1 Å, Sb at 2.3 Å", "NbN ends, before relaxing and in one cell of its face, in Nb, N at 0.3 Å, Nb at 1.9 Å, N at 2.2 Å"], "other_endings": [], "bonding": "shortest distance across 2.40 Å (N–Sb, the film's atom first); contacts within 1.17 times their covalent radii and 0.7 Å of both atoms' shortest: N–Sb 2.5 per nm² at 2.40–2.44 Å, Nb–Sb 12.5 per nm² at 2.84–3.18 Å, Nb–Ni 15.0 per nm² at 2.84–3.25 Å", "structure": {"cell_A": [[-7.83, 0.0, 0.0], [-3.915, -10.203, 0.0], [0.0, 0.0, 40.32]], "symbols": "Sb Ni Ni Sb Sb Ni Ni Sb Sb Ni Ni Sb Sb Ni Ni Sb Sb Ni Ni Sb Sb Ni Ni Sb Sb Ni Ni Sb Sb Ni Ni Sb Sb Ni Ni Sb Sb Ni Ni Sb Sb Ni Ni Sb Sb Ni Ni Sb Sb Ni Ni Sb Sb Ni Ni Sb Sb Ni Ni Sb Sb Ni Ni Sb N Nb N Nb N Nb N Nb N Nb N Nb N Nb N Nb N Nb N Nb N Nb N Nb N Nb N Nb N Nb N Nb N Nb N Nb N Nb N Nb N Nb N Nb N Nb N Nb N Nb N Nb N Nb N Nb N Nb N Nb N Nb N Nb N Nb N Nb N Nb N Nb N Nb N Nb N Nb N Nb N Nb N Nb N Nb N Nb N Nb N Nb N Nb N Nb N Nb", "substrate_atoms": 64, "positions_from_the_learned_potential_A": [[-7.83, -3.83, 7.32], [-5.87, -5.07, 8.48], [-5.87, -2.58, 8.48], [-3.92, -1.28, 9.4], [-5.87, -3.83, 10.68], [-3.92, -5.11, 11.75], [-3.91, -2.54, 11.75], [-5.87, -1.28, 12.87], [-7.83, -3.83, 14.0], [-5.88, -5.1, 15.11], [-5.86, -2.54, 15.12], [-3.9, -1.3, 16.34], [-5.87, -3.8, 17.37], [-7.75, -5.04, 18.69], [-7.88, -2.62, 18.39], [-6.01, -1.35, 19.39], [-3.91, -3.83, 7.32], [-1.96, -5.07, 8.48], [-1.96, -2.58, 8.48], [-7.83, -1.28, 9.4], [-1.96, -3.83, 10.68], [-7.83, -5.11, 11.75], [-7.83, -2.54, 11.75], [-1.96, -1.28, 12.87], [-3.91, -3.83, 14.0], [-9.78, -5.11, 15.12], [-1.97, -2.55, 15.11], [-7.83, -1.26, 16.18], [-1.97, -3.85, 17.36], [-3.97, -5.03, 18.41], [-3.84, -2.61, 18.74], [-1.84, -1.22, 19.42], [-7.83, -8.93, 7.32], [-5.87, -10.17, 8.48], [-5.87, -7.68, 8.48], [-3.92, -6.38, 9.4], [-5.87, -8.93, 10.68], [-7.83, -0.01, 11.75], [-3.91, -7.64, 11.75], [-5.87, -6.38, 12.87], [-7.83, -8.93, 14.0], [-5.9, -10.2, 15.11], [-5.9, -7.65, 15.12], [-3.92, -6.41, 16.2], [-5.93, -8.92, 17.38], [-7.82, -10.18, 18.75], [-7.84, -7.67, 18.7], [-5.77, -6.45, 19.41], [-3.91, -8.93, 7.32], [-9.79, -10.17, 8.48], [-9.79, -7.68, 8.48], [-7.83, -6.38, 9.4], [-9.79, -8.93, 10.68], [-3.92, -0.01, 11.75], [-7.83, -7.64, 11.75], [-9.79, -6.38, 12.87], [-3.91, -8.93, 14.0], [-9.76, -10.2, 15.13], [-9.76, -7.65, 15.13], [-7.82, -6.35, 16.32], [-9.71, -8.93, 17.41], [-3.89, -10.14, 18.4], [-3.87, -7.72, 18.43], [-9.9, -6.27, 19.39], [-2.77, -5.95, 33.0], [-9.1, -7.41, 32.76], [-8.54, -5.96, 31.18], [-2.94, -5.96, 30.89], [-10.27, -7.41, 29.28], [-8.61, -5.95, 28.96], [-8.09, -7.41, 27.38], [-10.34, -7.41, 27.06], [-9.83, -5.95, 25.47], [-8.16, -7.41, 25.16], [-3.75, -7.41, 23.57], [-9.91, -5.94, 23.24], [-9.41, -7.44, 21.8], [-7.72, -8.87, 21.27], [-6.68, -4.5, 33.0], [-5.19, -5.96, 32.76], [-4.62, -4.5, 31.18], [-6.86, -4.5, 30.89], [-6.36, -5.95, 29.28], [-4.69, -4.5, 28.96], [-4.18, -5.95, 27.38], [-6.42, -5.95, 27.06], [-5.92, -4.49, 25.47], [-4.25, -5.95, 25.16], [-7.66, -5.95, 23.56], [-5.98, -4.49, 23.23], [-5.48, -5.95, 21.76], [-3.77, -7.43, 21.37], [-2.77, -3.04, 33.0], [-9.1, -4.5, 32.76], [-8.54, -3.04, 31.18], [-2.94, -3.04, 30.89], [-2.44, -4.5, 29.28], [-8.61, -3.04, 28.96], [-8.09, -4.49, 27.38], [-2.51, -4.49, 27.06], [-2.0, -3.04, 25.47], [-8.16, -4.49, 25.15], [-3.75, -4.49, 23.54], [-2.07, -3.04, 23.22], [-9.43, -4.46, 21.72], [-7.76, -5.97, 21.34], [-6.68, -1.58, 33.0], [-5.19, -3.04, 32.76], [-4.62, -1.58, 31.18], [-6.86, -1.58, 30.89], [-6.36, -3.04, 29.28], [-4.69, -1.58, 28.96], [-4.18, -3.04, 27.38], [-6.42, -3.04, 27.06], [-5.92, -1.58, 25.47], [-4.24, -3.04, 25.15], [-7.66, -3.04, 23.54], [-5.99, -1.59, 23.24], [-5.51, -3.07, 21.73], [-3.78, -4.46, 21.27], [-2.77, -0.12, 33.0], [-1.27, -1.58, 32.76], [-0.71, -0.13, 31.18], [-2.94, -0.12, 30.89], [-2.44, -1.58, 29.28], [-0.78, -0.12, 28.96], [-8.09, -1.58, 27.38], [-2.51, -1.58, 27.06], [-2.0, -0.12, 25.47], [-8.16, -1.58, 25.15], [-3.75, -1.58, 23.56], [-2.08, -0.11, 23.22], [-1.57, -1.58, 21.73], [-7.69, -3.08, 21.28], [-10.6, -8.87, 33.0], [-5.19, -0.13, 32.76], [-8.54, -8.87, 31.18], [-10.77, -8.87, 30.89], [-6.36, -0.12, 29.28], [-8.61, -8.87, 28.96], [-4.18, -0.12, 27.38], [-6.42, -0.12, 27.06], [-9.83, -8.87, 25.48], [-4.24, -0.12, 25.16], [-7.67, -0.12, 23.57], [-9.89, -8.87, 23.27], [-5.5, -0.09, 21.8], [-3.86, -1.56, 21.34], [-6.68, -7.41, 33.0], [-5.19, -8.87, 32.76], [-4.62, -7.41, 31.18], [-6.86, -7.41, 30.89], [-6.36, -8.87, 29.28], [-4.69, -7.41, 28.96], [-4.18, -8.87, 27.38], [-6.42, -8.87, 27.06], [-5.92, -7.41, 25.47], [-4.25, -8.87, 25.16], [-7.66, -8.87, 23.55], [-5.99, -7.42, 23.22], [-5.52, -8.87, 21.69], [-7.68, -0.08, 21.35]], "relaxed_positions_A": [[-7.83, -3.83, 7.32], [-5.87, -5.07, 8.48], [-5.87, -2.58, 8.48], [-3.92, -1.28, 9.4], [-5.87, -3.83, 10.68], [-3.92, -5.11, 11.75], [-3.91, -2.54, 11.75], [-5.87, -1.28, 12.87], [-7.83, -3.83, 14.0], [-5.88, -5.11, 15.12], [-5.85, -2.54, 15.14], [-3.89, -1.3, 16.36], [-5.86, -3.8, 17.38], [-7.74, -5.02, 18.69], [-7.86, -2.58, 18.37], [-5.98, -1.33, 19.41], [-3.91, -3.83, 7.32], [-1.96, -5.07, 8.48], [-1.96, -2.58, 8.48], [-7.83, -1.28, 9.4], [-1.96, -3.83, 10.68], [-7.83, -5.11, 11.75], [-7.83, -2.54, 11.75], [-1.96, -1.28, 12.87], [-3.91, -3.83, 14.0], [-9.77, -5.11, 15.14], [-1.97, -2.55, 15.11], [-7.83, -1.26, 16.18], [-1.96, -3.85, 17.38], [-3.95, -5.07, 18.4], [-3.83, -2.62, 18.72], [-1.83, -1.25, 19.44], [-7.83, -8.93, 7.32], [-5.87, -10.17, 8.48], [-5.87, -7.68, 8.48], [-3.92, -6.38, 9.4], [-5.87, -8.93, 10.68], [-7.83, -0.01, 11.75], [-3.91, -7.64, 11.75], [-5.87, -6.38, 12.87], [-7.83, -8.93, 14.0], [-5.9, -10.21, 15.13], [-5.89, -7.65, 15.13], [-3.91, -6.41, 16.2], [-5.9, -8.92, 17.4], [-7.8, -10.19, 18.74], [-7.82, -7.65, 18.69], [-5.77, -6.42, 19.43], [-3.91, -8.93, 7.32], [-9.79, -10.17, 8.48], [-9.79, -7.68, 8.48], [-7.83, -6.38, 9.4], [-9.79, -8.93, 10.68], [-3.92, -0.01, 11.75], [-7.83, -7.64, 11.75], [-9.79, -6.38, 12.87], [-3.91, -8.93, 14.0], [-9.75, -10.21, 15.14], [-9.74, -7.65, 15.14], [-7.81, -6.34, 16.34], [-9.7, -8.93, 17.42], [-3.88, -10.17, 18.38], [-3.86, -7.71, 18.44], [-9.87, -6.29, 19.41], [-2.81, -5.95, 33.03], [-9.14, -7.41, 32.78], [-8.58, -5.95, 31.21], [-2.98, -5.95, 30.91], [-10.31, -7.41, 29.3], [-8.65, -5.95, 28.99], [-8.13, -7.41, 27.4], [-10.38, -7.41, 27.09], [-9.87, -5.95, 25.5], [-8.2, -7.4, 25.19], [-3.79, -7.41, 23.6], [-9.95, -5.94, 23.28], [-9.46, -7.43, 21.84], [-7.79, -8.87, 21.31], [-6.72, -4.49, 33.03], [-5.23, -5.95, 32.78], [-4.66, -4.49, 31.21], [-6.9, -4.49, 30.91], [-6.4, -5.95, 29.3], [-4.73, -4.49, 28.99], [-4.22, -5.95, 27.4], [-6.46, -5.95, 27.09], [-5.96, -4.49, 25.49], [-4.29, -5.95, 25.18], [-7.71, -5.94, 23.58], [-6.02, -4.49, 23.27], [-5.53, -5.95, 21.81], [-3.82, -7.42, 21.38], [-2.81, -3.03, 33.03], [-9.14, -4.49, 32.78], [-8.58, -3.04, 31.21], [-2.98, -3.04, 30.91], [-2.48, -4.49, 29.3], [-8.65, -3.03, 28.99], [-8.13, -4.49, 27.4], [-2.55, -4.49, 27.09], [-2.04, -3.03, 25.49], [-8.2, -4.49, 25.18], [-3.8, -4.49, 23.57], [-2.11, -3.04, 23.26], [-9.49, -4.47, 21.77], [-7.8, -5.97, 21.36], [-6.72, -1.58, 33.03], [-5.23, -3.04, 32.78], [-4.66, -1.58, 31.21], [-6.9, -1.58, 30.91], [-6.4, -3.03, 29.3], [-4.73, -1.58, 28.99], [-4.22, -3.03, 27.4], [-6.46, -3.03, 27.09], [-5.95, -1.58, 25.5], [-4.29, -3.04, 25.18], [-7.71, -3.04, 23.57], [-6.04, -1.58, 23.28], [-5.57, -3.06, 21.78], [-3.83, -4.46, 21.29], [-2.81, -0.12, 33.03], [-1.31, -1.58, 32.78], [-0.75, -0.12, 31.21], [-2.98, -0.12, 30.91], [-2.48, -1.58, 29.3], [-0.82, -0.12, 28.99], [-8.13, -1.58, 27.4], [-2.55, -1.58, 27.09], [-2.04, -0.12, 25.49], [-8.2, -1.58, 25.18], [-3.8, -1.58, 23.58], [-2.12, -0.11, 23.27], [-1.62, -1.57, 21.81], [-7.74, -3.07, 21.3], [-10.64, -8.87, 33.03], [-5.23, -0.12, 32.78], [-8.58, -8.87, 31.21], [-10.81, -8.87, 30.91], [-6.4, -0.12, 29.3], [-8.65, -8.86, 28.99], [-4.22, -0.12, 27.4], [-6.46, -0.12, 27.09], [-9.87, -8.86, 25.51], [-4.28, -0.12, 25.19], [-7.71, -0.12, 23.59], [-9.93, -8.86, 23.31], [-5.55, -0.09, 21.84], [-3.9, -1.56, 21.36], [-6.72, -7.41, 33.03], [-5.23, -8.87, 32.78], [-4.66, -7.41, 31.21], [-6.9, -7.41, 30.91], [-6.4, -8.86, 29.3], [-4.73, -7.41, 28.99], [-4.22, -8.86, 27.4], [-6.46, -8.86, 27.09], [-5.96, -7.41, 25.49], [-4.29, -8.86, 25.19], [-7.7, -8.87, 23.58], [-6.03, -7.42, 23.27], [-5.57, -8.86, 21.76], [-7.73, -0.08, 21.37]], "largest_force_eV_per_A": 0.034}, "run_times": ["structure search with the learned potential PET-MAD and D3 (162 atoms): 201 s on 16 vCPUs (AMD EPYC).", "r²SCAN+rVV10 relaxation of a slab in our DFT code, 3 runs (64 to 162 atoms): 36 to 293 s each on 16 vCPUs (AMD EPYC).", "r²SCAN+rVV10 single point of a slab in our DFT code, 3 runs (64 to 162 atoms): 68 to 506 s each on 16 vCPUs (AMD EPYC, Intel Xeon)."]}